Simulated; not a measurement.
{"formula": "Sr2PtAg", "space_group": "P4/mmm", "property": "plasma frequency and Fermi velocity", "method": {"name": "r²SCAN", "program": "The DFT code and BoltzTraP2 26.3.1", "known_error": "In our tests on 28 metals, its plasma frequencies missed the measured ones by 13% in the median and were mostly too high, most of all in the magnets Fe and FeSn, at 1.7 and 2.6 times the measured."}, "notes": ["BoltzTraP2 interpolated the bands from 192 irreducible k-points. The sums over the Fermi surface are at 300 K, without spin–orbit coupling. The plasma frequency is Drude's, unscreened. All electrons are taken to have one mean free path λ, which isn't calculated. Correlations that make electrons heavier are left out."], "caution": "The crystal's structure or ground state is in some doubt; see the notes after the results.", "values": {"plasma_frequency_eV": 4.98, "rms_fermi_velocity_1e5_m_per_s": 7.01, "resistivity_times_mean_free_path_1e-16_ohm_m2": 15.4, "lowest_plasma_frequency_eV": 4.95, "highest_plasma_frequency_eV": 4.99, "resistivity_times_mean_free_path_along_best_axis_1e-16_ohm_m2": 15.2, "resistivity_times_mean_free_path_along_worst_axis_1e-16_ohm_m2": 16.0}, "structure": {"cell": {"a": 3.753, "c": 7.632}, "sites": [["Sr", "2g", 0, 0, 0.2289], ["Pt", "1c", 0.5, 0.5, 0], ["Ag", "1d", 0.5, 0.5, 0.5]], "relaxed_in": "r²SCAN", "starting_structure": "a calculated one from the Open Quantum Materials Database"}, "ground_state": {"method": "r²SCAN", "program": "dft", "energy_above_hull_meV_per_atom": 71, "magnetic_order": "none"}, "notes_on_the_results": {"notes": ["The plasma frequency is 4.99 eV in the ab plane and 4.95 along c, with a root mean square of 4.98. On their own k-mesh, these sums have 0.52 states per eV and atom at the Fermi level.", "The resistivity times λ is 15.2 × 10⁻¹⁶ Ω m² in the ab plane and 16.0 along c, with a harmonic mean of 15.4.", "The remaining notes are on the crystal's structure and ground state.", "The crystal lies 71 meV per atom above another structure of this formula, one from OQMD in space group P2_1/m."]}, "run_times": {"this_property": ["r²SCAN single point with band energies, 3 runs (4 atoms, 432 k-points): from 12 s (bands at 75 k-points) to 39 s (bands at 320 k-points) on 4 vCPUs (Intel Xeon), summing to 69 s.", "BoltzTraP2, band interpolation and Boltzmann transport, 2 runs (4 atoms): 8 s (3 bands, 75 irreducible k-points) and 9 s (5 bands, 192 irreducible k-points) on 4 vCPUs (AMD EPYC).", "Together these used 5.7 vCPU-minutes."]}}